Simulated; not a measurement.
{"material": "amorphous Zn₅₇Ga₂₅Sn₁₈ oxide", "family": "amorphous oxide semiconductors", "design": {"base": "Zn", "second": "Ga", "second_percent": 25, "third": "Sn", "third_percent": 18, "fourth": null, "fourth_percent": 0}, "nominal_atomic_percent": {"Ga": 10.85, "O": 56.62, "Sn": 7.81, "Zn": 24.73}, "method": "One cell of this glass, which learned potentials quenched from the melt and DFT then relaxed. One cell's values scatter about the glass's. Springs kept the hot anions from pairing. So fast a quench leaves more disorder than a real glass has, and the composition may really crystallise or unmix. VASP then calculated the cells in r²SCAN+rVV10 at one k-point, without spin. A cell counts as relaxed if no force is over 0.15 eV/Å. A learned potential proposes how the ions follow a strain or a field, and directions in which it slides are pinned. That can leave one cell's modulus a fifth too high. The moduli are Voigt's averages, an upper bound. Neighbours are counted within 1.32 times the cation's usual distance to its three nearest anions, and their means are over the cations. The mean bond length averages each kind of bond's median. The formation energy is from the elements' crystals and molecules, whose runs had their own cutoff and k-meshes, with no correction. The electrons' responses are plain r²SCAN's. ε∞ is from our DFT code, by perturbation theory on a 3×3×3 mesh, with the cells as VASP had relaxed them. The ions' part of κ is VASP's, with Born charges from a finite field at one k-point. The spectrum is VASP's, of independent electrons on a 3×3×3 mesh, with the empty bands raised by HSE06's shift. Tauc's line is fitted where α is 30,000 to 200,000 per cm, and no gap is given where it ends well below the cells' lowest transitions. The index is at 633 nm, from our DFT code's ε∞, with that spectrum's dispersion.", "check_against_measurements": {"summary": "Against measurements on dense films and bulk glasses of oxides and oxynitrides, this method's mean error, and its root-mean-square error in a change, were: density 1% low and 5% (45 cases); Young's modulus 18% low and 21% (29 cases); index 1% high and 3% (34 cases); dielectric constant κ 3% low and 37% (76 cases); Tauc gap 13% low and 23% (31 cases, and 1 with no value). Over amorphous materials of all sorts, they were 1% high and 2% for 50 bond lengths, and 1% high and 13% for 53 coordination numbers. No formation energy or thermal conductivity was compared. Those cases had ε∞ from VASP's finite field at one k-point, so the index and κ with our DFT code's ε∞ haven't been compared with measurements.", "properties": {"density": {"bar": "met", "least_change_taken_as_resolved": "12%"}, "Young's modulus": {"bar": "missed, with an error in a change of 21% (23% among films), against a bar of 11% and 64% for predicting no change", "least_change_taken_as_resolved": "26%"}, "refractive index": {"bar": "missed, with an error in a change of 4.1% among films, against a bar of 3.5% and 19% for predicting no change", "least_change_taken_as_resolved": "7%"}, "dielectric constant κ": {"bar": "missed, with an error in a change of 37% (45% among films), against a bar of 15% and 90% for predicting no change", "least_change_taken_as_resolved": "57%"}, "mean bond length": {"bar": "missed, with an error in a change of 2.7% among films, against a bar of 2% and 22% for predicting no change", "least_change_taken_as_resolved": "4%"}, "mean coordination number": {"bar": "missed, with an error in a change of 13% (15% among films), against a bar of 10% and 69% for predicting no change", "least_change_taken_as_resolved": "17%"}}}, "atoms_in_the_cell": {"Ga": 10, "O": 55, "Sn": 8, "Zn": 24}, "density_g_per_cm3": 5.829, "youngs_modulus_gpa": 112.085, "mean_coordination": 4.595, "mean_bond_length_angstrom": 1.992, "formation_energy_ev_per_atom": -1.711, "static_dielectric_constant": 13.436, "refractive_index": 2.071, "bulk_modulus_gpa": 109.584, "shear_modulus_gpa": 42.152, "electronic_dielectric_constant": 4.092, "hse06_gap_between_levels_at_gamma_ev": 2.52, "failures": [], "structure_from_the_learned_potential": {"cubic_cell_side_angstrom": 10.548, "positions_angstrom": {"Ga": [[10.316, 5.82, 6.266], [0.707, 3.447, 0.222], [7.656, 2.777, 8.188], [6.068, 1.937, 2.838], [1.986, 3.677, 7.683], [6.17, 8.307, 3.249], [7.49, 6.479, 1.13], [1.002, 6.454, 1.385], [6.248, 0.498, 8.354], [3.316, 8.124, 5.526]], "O": [[9.693, 9.436, 7.824], [3.187, 10.194, 0.373], [9.905, 0.312, 2.165], [1.054, 4.26, 9.166], [7.311, 4.132, 9.378], [2.6, 1.926, 8.133], [4.197, 1.257, 5.377], [9.342, 4.993, 4.817], [9.582, 2.294, 3.883], [2.849, 6.848, 1.364], [2.399, 6.868, 4.504], [0.975, 4.174, 6.162], [8.645, 2.914, 6.721], [1.247, 6.478, 7.261], [2.303, 2.583, 0.615], [4.444, 7.19, 6.608], [6.404, 9.495, 9.616], [5.769, 5.864, 1.029], [9.103, 9.601, 0.178], [3.436, 4.466, 3.453], [8.076, 5.164, 2.346], [5.216, 1.324, 9.787], [7.119, 1.033, 1.425], [5.709, 6.581, 8.908], [8.006, 1.199, 9.107], [5.93, 2.306, 7.507], [0.733, 1.16, 6.062], [9.372, 5.586, 7.85], [6.587, 0.488, 3.918], [4.862, 10.066, 7.434], [0.258, 1.172, 9.627], [8.269, 6.91, 10.061], [7.339, 10.541, 6.714], [7.804, 7.882, 2.374], [10.519, 7.396, 2.618], [9.538, 10.033, 4.586], [1.864, 2.156, 3.572], [6.94, 8.504, 4.991], [9.565, 2.914, 0.787], [4.38, 1.073, 2.348], [6.277, 3.308, 4.243], [1.703, 9.701, 3.557], [5.503, 6.578, 3.711], [6.606, 5.211, 6.582], [9.825, 7.493, 5.365], [3.573, 4.156, 6.635], [0.63, 4.705, 1.642], [5.118, 8.997, 1.9], [0.707, 7.398, 10.367], [4.171, 4.448, 9.437], [5.258, 3.323, 1.765], [7.641, 7.836, 7.518], [2.233, 9.281, 6.468], [4.478, 9.108, 4.448], [3.364, 7.753, 9.224]], "Sn": [[8.645, 9.028, 6.086], [3.236, 2.824, 2.34], [9.077, 1.06, 0.327], [5.319, 10.53, 0.656], [5.642, 10.389, 5.571], [0.544, 0.749, 3.933], [7.486, 5.879, 8.339], [8.29, 8.768, 9.193]], "Zn": [[10.497, 0.663, 7.799], [2.469, 4.861, 5.077], [5.017, 8.328, 8.304], [7.726, 4.027, 5.408], [5.002, 2.967, 5.807], [2.029, 8.041, 7.901], [4.538, 5.487, 7.695], [8.997, 6.502, 3.614], [0.822, 8.123, 4.284], [3.483, 9.976, 2.929], [6.053, 4.841, 2.901], [4.339, 2.667, 8.726], [2.704, 0.673, 6.501], [10.221, 2.856, 5.666], [2.404, 8.479, 0.183], [3.683, 6.38, 2.995], [2.192, 0.996, 9.972], [9.563, 3.828, 2.597], [6.079, 6.799, 5.621], [9.552, 8.927, 1.933], [5.772, 4.062, 0.031], [8.399, 0.703, 3.495], [0.344, 6.095, 8.998], [4.222, 6.305, 10.368]]}}, "structure_relaxed_by_dft": {"cubic_cell_side_angstrom": 10.528, "positions_angstrom": {"Ga": [[10.301, 5.807, 6.254], [0.695, 3.426, 0.219], [7.652, 2.769, 8.174], [6.062, 1.925, 2.826], [1.981, 3.672, 7.667], [6.165, 8.3, 3.245], [7.475, 6.473, 1.127], [1.002, 6.433, 1.395], [6.236, 0.494, 8.341], [3.305, 8.099, 5.523]], "O": [[9.686, 9.425, 7.81], [3.181, 10.175, 0.353], [9.917, 0.311, 2.15], [1.045, 4.257, 9.149], [7.3, 4.123, 9.369], [2.587, 1.915, 8.112], [4.196, 1.262, 5.363], [9.33, 4.968, 4.798], [9.549, 2.279, 3.865], [2.849, 6.832, 1.355], [2.388, 6.847, 4.489], [0.982, 4.18, 6.141], [8.651, 2.874, 6.706], [1.241, 6.479, 7.26], [2.304, 2.574, 0.608], [4.444, 7.173, 6.604], [6.38, 9.463, 9.602], [5.746, 5.865, 1.033], [9.078, 9.585, 0.182], [3.455, 4.458, 3.45], [8.056, 5.156, 2.345], [5.213, 1.336, 9.776], [7.113, 1.023, 1.419], [5.699, 6.568, 8.897], [8.0, 1.182, 9.093], [5.926, 2.302, 7.489], [0.732, 1.168, 6.042], [9.353, 5.555, 7.836], [6.569, 0.453, 3.898], [4.837, 10.048, 7.422], [0.251, 1.197, 9.613], [8.265, 6.892, 10.036], [7.325, 10.525, 6.703], [7.804, 7.879, 2.369], [10.502, 7.375, 2.626], [9.524, 10.005, 4.573], [1.858, 2.163, 3.565], [6.934, 8.482, 4.992], [9.518, 2.923, 0.789], [4.365, 1.067, 2.34], [6.28, 3.286, 4.229], [1.702, 9.681, 3.544], [5.507, 6.563, 3.712], [6.602, 5.181, 6.563], [9.797, 7.471, 5.36], [3.574, 4.15, 6.621], [0.646, 4.677, 1.66], [5.097, 8.974, 1.892], [0.679, 7.403, 10.362], [4.145, 4.435, 9.422], [5.253, 3.316, 1.753], [7.632, 7.818, 7.502], [2.207, 9.272, 6.442], [4.472, 9.087, 4.447], [3.343, 7.734, 9.203]], "Sn": [[8.632, 9.014, 6.076], [3.231, 2.826, 2.329], [9.056, 1.062, 0.338], [5.296, 10.506, 0.651], [5.629, 10.37, 5.564], [0.543, 0.75, 3.925], [7.471, 5.864, 8.32], [8.28, 8.752, 9.175]], "Zn": [[10.449, 0.698, 7.777], [2.477, 4.864, 5.064], [5.003, 8.315, 8.302], [7.724, 3.987, 5.389], [4.996, 2.979, 5.789], [1.995, 8.06, 7.898], [4.505, 5.49, 7.697], [8.964, 6.499, 3.619], [0.815, 8.116, 4.293], [3.48, 9.954, 2.934], [6.039, 4.827, 2.895], [4.33, 2.658, 8.695], [2.695, 0.68, 6.481], [10.212, 2.874, 5.623], [2.384, 8.469, 0.185], [3.693, 6.378, 2.988], [2.187, 0.993, 9.936], [9.539, 3.828, 2.601], [6.077, 6.776, 5.616], [9.566, 8.901, 1.913], [5.761, 4.062, 0.03], [8.38, 0.678, 3.473], [0.332, 6.091, 8.993], [4.198, 6.294, 10.356]]}}, "run_times": ["r²SCAN response to a field in our DFT code, 4 runs (97 to 101 atoms): 26 to 27 s each on one H100."]}